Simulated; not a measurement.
{"formula": "PdGeTe4", "space_group": "Cmc2_1", "property": "plasma frequency and Fermi velocity", "method": {"name": "r²SCAN+rVV10", "program": "The DFT code and BoltzTraP2 26.3.1", "known_error": "In our tests on 28 metals, its plasma frequencies missed the measured ones by 13% in the median and were mostly too high, most of all in the magnets Fe and FeSn, at 1.7 and 2.6 times the measured."}, "notes": ["BoltzTraP2 interpolated the bands from 144 irreducible k-points. The sums over the Fermi surface are at 300 K, without spin–orbit coupling. The plasma frequency is Drude's, unscreened. All electrons are taken to have one mean free path λ, which isn't calculated. Correlations that make electrons heavier are left out."], "caution": "The crystal's structure or ground state is in some doubt; see the notes after the results.", "structure": {"cell": {"a": 4.075, "b": 15.703, "c": 10.654}, "sites": [["Pd", "4a", 0, 0.1884, 0], ["Ge", "4a", 0, 0.2626, 0.2005], ["Te", "4a", 0, 0.13, 0.7548], ["Te", "4a", 0, 0.1996, 0.435], ["Te", "4a", 0, 0.4191, 0.5653], ["Te", "4a", 0, 0.4381, 0.8224]], "relaxed_in": "r²SCAN+rVV10", "starting_structure": "a calculated one from the Open Quantum Materials Database"}, "values": {"plasma_frequency_eV": 1.51, "rms_fermi_velocity_1e5_m_per_s": 2.68, "resistivity_times_mean_free_path_1e-16_ohm_m2": 67.6, "lowest_plasma_frequency_eV": 1.33, "highest_plasma_frequency_eV": 1.78, "resistivity_times_mean_free_path_along_best_axis_1e-16_ohm_m2": 55.8, "resistivity_times_mean_free_path_along_worst_axis_1e-16_ohm_m2": 76.2}, "ground_state": {"method": "r²SCAN+rVV10", "program": "dft", "energy_above_hull_meV_per_atom": 47, "magnetic_order": "none"}, "notes_on_the_results": {"notes": ["The plasma frequency is 1.78 eV along c, 1.37 along a and 1.33 along b, with a root mean square of 1.51. On their own k-mesh, these sums have 0.34 states per eV and atom at the Fermi level.", "The resistivity times λ is 55.8 × 10⁻¹⁶ Ω m² along c, 74.9 along b and 76.2 along a, with a harmonic mean of 67.6.", "The remaining notes are on the crystal's structure and ground state.", "Another structure of this formula, one from Alexandria in space group P2/m, lies 24 meV per atom below the crystal."]}, "run_times": {"this_property": ["r²SCAN+rVV10 single point with band energies, 3 runs (12 atoms, 144 k-points): from 44 s (bands at 64 k-points) to 69 s (bands at 320 k-points) on 16 vCPUs (Intel Xeon), summing to 2.6 min.", "BoltzTraP2, band interpolation and Boltzmann transport, 2 runs (12 atoms, 5 bands): 2 s (144 irreducible k-points) and 3 s (64 irreducible k-points) on 4 vCPUs (AMD EPYC).", "Together these used 42 vCPU-minutes."]}}